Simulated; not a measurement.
{"formula": "Ba2YGaTe5", "space_group": "Cmc2_1", "property": "relaxed structure and ground state", "method": {"name": "r²SCAN+D3", "program": "dft", "in_general": "The crystal is relaxed with density functional theory in a plane-wave PAW code, using r²SCAN+D3, with spin. That is r²SCAN, a meta-GGA functional, with the D3(BJ) correction for dispersion forces. DFT starts from a learned potential's guess (PET-MAD or PET-OMat) where that lies near the starting structure, and from the starting structure too where the guess goes far. A few collinear magnetic orders are tried wherever a moment survives, and the relaxation keeps the starting symmetry unless such an order lowers it. All this is at 0 K, for perfectly ordered crystals, without zero-point energy, spin–orbit coupling or a Hubbard U. D3 adds an attraction between pairs of atoms, whose strength goes by their elements and their numbers of neighbours. It is used with Becke–Johnson damping and without its three-body term. D4 has one, but its pair terms differ too, since they depend on charges and have other fitted numbers. In the binding between layers, chains or molecules, that difference outweighed the triples in about half of 38 crystals that we compared. For some elements the pairs' strength can change abruptly with the number of neighbours, which put steps of up to 75 meV per atom in the energies of their measured crystals as we scaled the cells. Such steps turned up with Cr, Mn, Fe, Co, Ni, Ge, Mo, Tc, Ru, Pd, In, Sn, W, Re, Tl and Pb, though seldom with some of them.", "caveats": ["Spin–orbit coupling, which is left out, may narrow this gap. In our tests on 257 tellurides, pooled over methods from PBE and r²SCAN to hybrids and G₀W₀, it took 0.2 eV off the gap in the median, and up to 0.6."]}, "values": {"volume_Å3_per_atom": 35.44, "density_g_per_cm3": 5.58, "formation_energy_eV_per_atom": -1.559, "band_gap_eV": 0.74, "least_direct_gap_eV": 0.74, "magnetic_order": "none"}, "structure": {"cell": {"a": 4.464, "b": 20.186, "c": 14.16}, "sites": [["Ba", "4a", 0, 0.1215, 0], ["Ba", "4a", 0, 0.1267, 0.3611], ["Y", "4a", 0, 0.204, 0.6621], ["Ga", "4a", 0, 0.4402, 0.2606], ["Te", "4a", 0, 0.0442, 0.6529], ["Te", "4a", 0, 0.2967, 0.0171], ["Te", "4a", 0, 0.3127, 0.3163], ["Te", "4a", 0, 0.3516, 0.6793], ["Te", "4a", 0, 0.4986, 0.92]], "relaxed_in": "r²SCAN+D3", "starting_structure": "a measured one from the Crystallography Open Database", "before_relaxation": {"space_group": "Cmc2_1", "cell": {"a": 4.441, "b": 20.035, "c": 14.053}, "sites": [["Ba", "4a", 0, 0.1209, 0], ["Ba", "4a", 0, 0.1275, 0.3618], ["Y", "4a", 0, 0.2049, 0.6622], ["Ga", "4a", 0, 0.4413, 0.2583], ["Te", "4a", 0, 0.0449, 0.6501], ["Te", "4a", 0, 0.296, 0.0171], ["Te", "4a", 0, 0.3128, 0.3164], ["Te", "4a", 0, 0.3527, 0.6797], ["Te", "4a", 0, 0.4982, 0.919]]}}, "measured": ["Measured at 153 K: a = 4.441 Å, b = 20.035 Å and c = 14.053 Å (Yin et al., Inorganic Chemistry, 2012; COD 4330899). The relaxed volume is 2.0% larger. In the measured cell, the relaxed fractional coordinates put every atom within 0.04 Å of its measured place."], "notes_on_the_results": {"notes": ["Relaxed Ba₂YGaTe₅: space group Cmc2_1, 18 atoms in the primitive cell, 35.44 Å³ per atom, 5.58 g/cm³", "Neighbours: Ba1 has 8 Te at 3.42 to 3.98 Å. Ba2 has 7 Te at 3.43 to 3.81 Å [2 more Te at 4.45 to 4.54 Å]. Y has 6 Te at 2.99 to 3.23 Å [YTe₆ octahedron, angles 85 to 95°]. Ga has 4 Te (1 at 2.57, 1 at 2.69 and 2 at 2.72 Å) [GaTe₄ tetrahedron, angles 102 to 116°]. Te1 has 2 Ga at 2.72 Å (110° apart), 1 Y at 3.23 Å and 1 Ba at 3.98 Å. Te2 has 2 Y at 3.03 Å (95° apart) and 3 Ba (2 at 3.50 and 1 at 3.55 Å). Te3 has 1 Ga at 2.69 Å, 2 Y at 3.14 Å and 3 Ba (2 at 3.68 and 1 at 3.81 Å). Te4 has 1 Y at 2.99 Å and 4 Ba (2 at 3.42 and 2 at 3.43 Å). Te5 has 1 Ga at 2.57 Å and 4 Ba (2 at 3.47 and 2 at 3.52 Å). The shortest Y–Ga distance is 3.92 Å.", "Formation energy: −1.559 eV per atom, from bcc Ba (space group Im-3m), hcp Y (space group P6_3/mmc, ferromagnetic in r²SCAN+D3, unlike the real metal; the moments lower it by about 40 meV per atom), α-Ga (space group Cmce) and trigonal Te (space group P3_121).", "Magnetism: no moments survive from a start with parallel spins.", "Band gap (r²SCAN+D3): 0.74 eV, direct, at Γ. Spin–orbit coupling, which is left out, may narrow this gap. In our tests on 257 tellurides, pooled over methods from PBE and r²SCAN to hybrids and G₀W₀, it took 0.2 eV off the gap in the median, and up to 0.6."]}, "run_times": {"this_calculation": ["r²SCAN+D3 single point (18 atoms, 20 k-points, spin-polarised): 92 s on 4 vCPUs (Intel Xeon).", "r²SCAN+D3 single point (18 atoms, 80 k-points): 19 s on 16 vCPUs (AMD EPYC).", "r²SCAN+D3 relaxation, 2 runs (18 atoms): 34 s (40 k-points, 8 steps) and 43 s (81 k-points, 2 steps) on 16 vCPUs (AMD EPYC).", "r²SCAN+D3 single point with band energies, 2 runs (18 atoms, 40 k-points): 12 s (bands at 16 k-points) and 64 s (bands at 66 k-points) on 16 vCPUs.", "s-dftd3, D3 dispersion energies at several volumes (18 atoms): 1 s on 4 vCPUs (Intel Xeon).", "Together these used 52 vCPU-minutes."]}}